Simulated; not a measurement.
{"formula": "VI2Br", "space_group": "Amm2", "property": "band gap", "method": {"name": "HSE06, without phonons or spin–orbit coupling, but for the values that name the coupling", "program": "dft", "known_error": "In our tests on 44 magnetic insulators of 3d metals, HSE06 missed the measured gap, mostly an edge of absorption, by 0.7 eV on average, and was usually too wide."}, "notes": ["Whether the gap is direct is judged in the zone of the magnetic cell, which is twice as large as the crystal's primitive cell and folds its bands.", "HSE06 can hold up moments and open a false gap in a compound that is really a metal, as many with one d electron or a mixed valence are.", "That is with the moments along c, and is only an estimate, since a magnet's band edges may be other states in the two methods.", "The remaining notes are on the crystal's structure and ground state.", "r²SCAN+U+rVV10 can choose the wrong magnetic order, or give one to a crystal that really has none."], "values": {"band_gap_eV": 1.75, "gap_type": "indirect", "least_direct_gap_eV": 1.81, "band_gap_with_spin_orbit_eV": 1.62, "sizes_of_the_largest_moments_within_atomic_spheres_μB": {"V": 1.84}}, "structure": {"cell": {"a": 6.48, "b": 11.967, "c": 6.991}, "sites": [["V", "4c", 0.2558, 0, 0], ["I", "2a", 0, 0, 0.32], ["I", "2b", 0.5, 0, 0.6737], ["I", "4d", 0, 0.1615, 0.8523], ["Br", "4e", 0.5, 0.1462, 0.139]], "relaxed_in": "r²SCAN+U+rVV10 (U = 1 eV on V)", "starting_structure": "a calculated one from the Open Quantum Materials Database"}, "ground_state": {"method": "r²SCAN+U+rVV10", "program": "dft", "energy_above_hull_meV_per_atom": 46, "band_gap_eV": 0.83, "band_gap_with_spin_orbit_eV": 0.7, "magnetic_order": "antiferromagnetic"}, "notes_on_the_results": {"notes": ["The gap with spin–orbit coupling is HSE06's, less the 0.13 eV that the coupling takes from the gap in r²SCAN+U+rVV10 on this structure."]}, "run_times": {"this_property": ["HSE06 single point with band energies (16 atoms, 18 k-points, bands at 9 k-points, spin-polarised): 2.7 min on 32 vCPUs (Intel Xeon)."]}}